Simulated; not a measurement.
{"formula": "YAcNpO6", "space_group": "P-31c", "property": "relaxed structure and formation energy", "method": {"name": "r²SCAN", "program": "dft", "known_error": "On compounds of Pa to Cm in our tests, with or without rVV10, it missed over 50 measured formation enthalpies by 0.07 to 0.08 eV per atom and 147 volumes by 2.2% on average."}, "notes": ["A learned potential took the relaxation's first steps, and DFT finished it. No distortion of lower symmetry was looked for, except any that an order of spins or orbitals brings, so the crystal may be unstable against one.", "The values with spin–orbit coupling rest on a further run, with no atom moved and the spins started along c. All the others leave it out. With Pa to Cm we haven't tested the coupling's effect on the formation energy against measurement, and it can differ much between functionals and between programs.", "The hull is built from a list of measured and predicted phases of these elements, in the same method. Most of those were relaxed by a learned potential and then loosely by DFT, which in a few left the potential's cell as it was.", "In our tests the cohesive energies of 22 transition metals missed by 0.4 eV per atom on average, and a compound carries its elements' errors in proportion.", "In our tests the cohesive energies of Th to Cm missed by up to 1 eV per atom.", "Our list of phases has no other structure of this formula, so none was compared.", "A partly filled 5f shell has several states in r²SCAN, and a calculation can end in one that is up to 0.1 eV per atom above the lowest, with another gap and another ranking of the magnetic orders.", "The moments on neptunium are the spins alone, without the orbital moment, which opposes the spin and is usually as large or larger. The real moments on neptunium, and their order, may be quite different, or they may vanish.", "Actinium and neptunium have no stable isotopes, so this crystal is radioactive.", "With spin–orbit coupling a gap in r²SCAN is usually too narrow, so it needn't be nearer the real one than the gap without.", "r²SCAN can choose the wrong magnetic order, or give one to a crystal that really has none."], "caution": "Some of these results are doubtful; see the notes after them.", "structure": {"cell": {"a": 5.805, "c": 10.248}, "sites": [["Y", "2c", "1/3", "2/3", 0.25], ["Ac", "2b", 0, 0, 0], ["Np", "2d", "2/3", "1/3", 0.25], ["O", "12i", 0.0249, 0.3742, 0.6417]], "relaxed_in": "r²SCAN", "before_relaxation": {"source": "a calculated one from the Alexandria database", "space_group": "P-31c", "cell": {"a": 5.837, "c": 10.308}, "sites": [["Y", "2c", "1/3", "2/3", 0.25], ["Ac", "2b", 0, 0, 0], ["Np", "2d", "2/3", "1/3", 0.25], ["O", "12i", 0.0257, 0.3731, 0.6414]]}}, "values": {"formation_energy_eV_per_atom": -3.512, "energy_above_hull_meV_per_atom": 0, "cohesive_energy_eV_per_atom": 6.74, "band_gap_eV": 2.19, "gap_is_direct": false, "least_direct_gap_eV": 2.21, "density_g_per_cm3": 7.21, "volume_Å3_per_atom": 16.61, "magnetic_order": "ferromagnetic", "kind_of_order_is_decided_in_this_method": false, "net_moment_μB_per_formula_unit": 1.0, "formation_energy_with_spin_orbit_eV_per_atom": -3.543, "band_gap_with_spin_orbit_eV": 1.86, "dimensions_of_bonding": 3, "is_polar": false, "nearest_neighbours_Å": {"Np–O": 2.07, "Y–O": 2.26, "Ac–O": 2.56}, "neighbours": {"Y": "6 O at 2.26 Å [YO₆ octahedron, angles 75 to 98°]", "Ac": "6 O at 2.56 Å [AcO₆ octahedron]", "Np": "6 O at 2.07 Å [NpO₆ octahedron, angles 83 to 94°]", "O": "1 Np at 2.07 Å, 1 Y at 2.26 Å and 1 Ac at 2.56 Å"}, "shortest_distances_of_other_pairs_Å": {"Y–Np": 3.35}, "lowest_mixture_of_other_formulas": [{"formula": "Y6NpO12", "space_group": "R-3", "share_of_atoms": 0.352, "formation_energy_eV_per_atom": -3.783, "structure_is_by_analogy": true}, {"formula": "AcNpO5", "space_group": "Immm", "share_of_atoms": 0.259, "formation_energy_eV_per_atom": -3.088, "structure_is_from": "Alexandria"}, {"formula": "AcNpO4", "space_group": "C2/c", "share_of_atoms": 0.222, "formation_energy_eV_per_atom": -3.589, "structure_is_from": "our own calculations"}, {"formula": "Ac2NpO6", "space_group": "Pnnm", "share_of_atoms": 0.167, "formation_energy_eV_per_atom": -3.458, "structure_is_from": "Alexandria"}], "energy_above_that_mixture_meV_per_atom": -6}, "notes_on_the_results": {"notes": ["The lowest orders that were compared lie within 1 meV per magnetic atom of each other, so in this method the crystal would order only below about 10 K, if at all, unless other pairs of spins couple more strongly.", "Through its 6 O, Y shares edges with 3 Np, and corners with 6 Ac. Through its 6 O, Ac shares corners with 6 Y and 6 Np. Through its 6 O, Np shares edges with 3 Y, and corners with 6 Ac.", "The formation energy is relative to hcp Y (ferromagnetic in r²SCAN, unlike the real metal; the moments lower that metal by about 40 meV per Y atom), fcc Ac, α-Np and O₂ molecules.", "The relaxed crystal is itself among the listed phases, one from Alexandria.", "The magnetic order is undecided, since the lowest states are too close to rank with confidence.", "The band gap is indirect, from Γ to M. Both edges of the gap belong to the majority spin. The least direct gap within one spin lies at M. r²SCAN puts the filled 5f levels of neptunium too high and the empty ones too low, so the real gap may be much wider than r²SCAN's, as it was by 1.5 to 2 eV in our tests of three dioxides."]}, "run_times": {"relaxation_and_ground_state": ["The learned potential PET-OMat, first guess at the structure, which DFT may not use (18 atoms): 11 s on 4 vCPUs (AMD EPYC).", "r²SCAN single point, 5 runs (18 atoms): from 7 s (48 k-points, light settings) to 29 s (48 k-points, spin-polarised, light settings) on 4 vCPUs, summing to 1.7 min.", "r²SCAN single point, 12 runs (spin-polarised): from 10 s to 67 s (both of those: 36 atoms, 32 k-points, light settings) on 16 vCPUs, summing to 7.1 min.", "r²SCAN relaxation (18 atoms, 48 k-points, spin-polarised, 5 steps): 24 s on 16 vCPUs (AMD EPYC).", "r²SCAN single point with band energies, 2 runs (18 atoms, 196 k-points, spin-polarised): 14 s (bands at 22 k-points) and 33 s (bands at 39 k-points) on 16 vCPUs.", "r²SCAN single point with band energies (18 atoms, 32 k-points, bands at 11 k-points, spin-polarised): 41 s on 4 vCPUs (Intel Xeon).", "r²SCAN+SOC single point with band energies, 2 runs (18 atoms, 32 k-points): 71 s (bands at 11 k-points) and 3.2 min (with a search for the band edges over many further k-points) on 16 vCPUs (Intel Xeon).", "Together these used 3.6 vCPU-hours."]}}